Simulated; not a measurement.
{"formula": "Cu3Ag", "space_group": "Pmmm", "property": "Bader charges", "method": {"name": "r²SCAN, with Bader's analysis of the density", "program": "our DFT code", "known_error": "In our tests on over 100 crystals, our DFT code's and VASP's mean charges of an element differed by 0.01 e in the median, and by about 0.3 e at most, in perchlorates, where our DFT code's match a calculation with all the electrons."}, "notes": ["Sites are numbered by element in the order of the structure's list, and are given only where an element's atoms differ by 0.05 e or more.", "A Bader charge is not an oxidation state: in a salt it's usually smaller, and in an alloy it also counts how the atoms share the space.", "Our own script averages the atoms' charges, and gives any maximum of the density on a bond between two like atoms of a non-metal or metalloid to those atoms.", "Electrons between the atoms, as in an electride, count as an atom's unless the density has a maximum there."], "caution": "The crystal's structure or ground state is in some doubt; see the notes after the results.", "values": {"mean_charges_e": {"Cu": 0.04, "Ag": -0.13}, "charges_of_unlike_sites_e": {"Cu1": 0.0, "Cu2": 0.12, "Cu3": 0.05, "Cu4": 0.01}, "mean_basin_volumes_Å3": {"Cu": 11.9, "Ag": 16.1}}, "structure": {"cell": {"a": 2.727, "b": 3.41, "c": 11.148}, "sites": [["Cu", "1a", 0, 0, 0], ["Cu", "1c", 0, 0, 0.5], ["Cu", "2q", 0, 0, 0.225], ["Cu", "2t", 0.5, 0.5, 0.1138], ["Ag", "2t", 0.5, 0.5, 0.3637]], "relaxed_in": "r²SCAN", "starting_structure": "a calculated one from the Open Quantum Materials Database"}, "ground_state": {"method": "r²SCAN", "program": "our DFT code", "energy_above_hull_meV_per_atom": 86, "magnetic_order": "none"}, "notes_on_the_results": {"notes": ["The remaining notes are on the crystal's structure and ground state.", "Another structure of this formula, one from OQMD in space group P4/nmm, lies 28 meV per atom below the crystal."]}, "run_times": {"this_property": ["Our DFT code, r²SCAN single point with Bader charges (8 atoms, 780 k-points): 37 s on 4 vCPUs (AMD EPYC)."]}}